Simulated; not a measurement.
{"formula": "Co3Ni", "space_group": "Pmm2", "property": "plasma frequency and Fermi velocity", "method": {"name": "r²SCAN", "program": "The DFT code and BoltzTraP2 26.3.1", "known_error": "In our tests on 28 metals, its plasma frequencies missed the measured ones by 13% in the median and were mostly too high, most of all in the magnets Fe and FeSn, at 1.7 and 2.6 times the measured."}, "notes": ["BoltzTraP2 interpolated the bands from 1840 irreducible k-points. The sums over the Fermi surface are at 300 K, without spin–orbit coupling. The plasma frequency is Drude's, unscreened. All electrons are taken to have one mean free path λ, which isn't calculated. Correlations that make electrons heavier are left out.", "These are the figures of the magnetic order that is given, and can change much with that order.", "The remaining notes are on the crystal's structure and ground state.", "r²SCAN puts the magnetic metals Cr, Fe and Co too low in energy beside many of their compounds, so one that has been made can seem unstable, most of all where that element is among its competing phases.", "r²SCAN can give a metal moments that are too large, or that the real one lacks, and can choose the wrong order."], "caution": "The crystal's structure or ground state is in some doubt; see the notes after the results.", "values": {"plasma_frequency_eV": 6.69, "rms_fermi_velocity_1e5_m_per_s": 4.75, "resistivity_times_mean_free_path_1e-16_ohm_m2": 7.15, "lowest_plasma_frequency_eV": 6.36, "highest_plasma_frequency_eV": 7.11, "resistivity_times_mean_free_path_along_best_axis_1e-16_ohm_m2": 6.08, "resistivity_times_mean_free_path_along_worst_axis_1e-16_ohm_m2": 9.41, "spin_polarisation_of_current_percent": 61}, "structure": {"cell": {"a": 2.459, "b": 4.004, "c": 4.307}, "sites": [["Co", "1a", 0, 0, 0], ["Co", "1b", 0, 0.5, 0.328], ["Co", "1c", 0.5, 0, 0.5003], ["Ni", "1d", 0.5, 0.5, 0.8305]], "relaxed_in": "r²SCAN", "starting_structure": "a calculated one from the Alexandria database"}, "ground_state": {"method": "r²SCAN", "program": "dft", "energy_above_hull_meV_per_atom": 22, "magnetic_order": "ferromagnetic"}, "notes_on_the_results": {"notes": ["The plasma frequency is 7.11 eV along a, 6.59 along b and 6.36 along c, with a root mean square of 6.69.", "The resistivity times λ is 6.08 × 10⁻¹⁶ Ω m² along a, 6.73 along b and 9.41 along c, with a harmonic mean of 7.15.", "The mean plasma frequency is 6.00 eV for the majority spin and 2.97 eV for the minority spin, which add in squares. In these sums the two spins have 0.13 and 0.68 states per eV and atom, with root-mean-square velocities of 10.7 and 2.30 × 10⁵ m/s. With one relaxation time, the current's spin polarisation is 61%, in favour of the majority spin.", "The remaining notes are on the crystal's structure and ground state.", "The crystal lies 22 meV per atom above another structure of this formula, one from the Materials Project in space group P6_3/mmc."]}, "run_times": {"this_property": ["r²SCAN single point with band energies, 7 runs (4 atoms, 4,992 k-points, spin-polarised): from 25 s (bands at 320 k-points) to 33 s (bands at 614 k-points) on 16 vCPUs (AMD EPYC), summing to 3.5 min.", "BoltzTraP2, band interpolation and Boltzmann transport, 3 runs (4 atoms, 13 bands): from 22 s (720 irreducible k-points) to 34 s (1,840 irreducible k-points) on 4 vCPUs (AMD EPYC), summing to 79 s.", "Together these used 60 vCPU-minutes."]}}